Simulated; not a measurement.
{"formula": "MgHg3Te4", "space_group": "P-43m", "property": "point defect", "of": {"defect": "Li on Hg's site"}, "method": {"name": "HSE06 supercell at one k-point, with the atoms held where r²SCAN+rVV10 left them after a search in PBEsol, and corrected for its size", "program": "VASP 6.6.1, with our DFT code for the band gap and the permittivities, and pydefect 0.10.1 for the correction", "known_error": "Only two deep acceptors' levels were checked, which were 0.06 and 0.13 eV deeper than measured."}, "notes": ["Only the nearest neighbours are listed, so longer bonds may be left out.", "A shallow level's depth isn't the hybrid's own, since the model takes its mass and permittivity from the study in r²SCAN.", "The remaining notes are on the crystal's structure and ground state.", "The ground state's two gaps alone don't show whether spin–orbit coupling has inverted the bands.", "With spin–orbit coupling a gap in r²SCAN+rVV10 is usually too narrow, unless the bands are inverted, so it needn't be nearer the real one than the gap without."], "caution": "Some of these results are doubtful; see the notes after them.", "structure": {"cell": {"a": 6.504}, "sites": [["Mg", "1a", 0, 0, 0], ["Hg", "3c", 0, 0.5, 0.5], ["Te", "4e", 0.2473, 0.2473, 0.2473]], "relaxed_in": "r²SCAN+rVV10", "starting_structure": "a calculated one, made by putting other elements into a structure from the Materials Project or the Crystallography Open Database and relaxing it with the learned potential PET-OMat"}, "values": {"host_band_gap_eV": 0.77, "stable_charges": [0, -1], "transition_levels": [{"charges": "0/-1", "above_valence_band_eV": 0.03, "below_conduction_band_eV": 0.74, "kind": "shallow acceptor"}]}, "ground_state": {"method": "r²SCAN+rVV10", "program": "our DFT code", "energy_above_hull_meV_per_atom": 13, "magnetic_order": "none"}, "notes_on_the_results": {"notes": ["Charges from +1 to −1 were calculated, in a supercell of 48 atoms whose images lie 11.3 Å apart. There, at one mean-value k-point, away from Γ, VASP relaxed ten defect structures with PBEsol, and then, with r²SCAN+rVV10, the best at each charge that the defect held. A relaxation stops, often at its first step in the second functional, once it is predicted to gain under 4 meV more in the first or 8 meV in the second, and that gain is counted. One that runs out of steps may have up to 50 meV left. The size correction (after Kumagai and Oba) uses a static permittivity of 16.8, from our DFT code's perturbation theory with r²SCAN. That functional gives this crystal a direct gap of only 0.40 eV, so the permittivity is a rough one, from a coarse k-mesh that avoids the points of high symmetry.", "VASP then ran HSE06 on three of the defect's structures and on the perfect cell, with the atoms held. Those are the states that were stable in r²SCAN or might become so, and the hybrid hasn't tested any other charge. The valence-band top is the perfect cell's highest level, moved by r²SCAN's step from its k-point to the true top, and the gap of 0.8 eV is HSE06's by our DFT code. These values leave out spin–orbit coupling, which narrows the ground state's gap by 0.24 eV.", "As the Fermi level rises through the gap, the defect's charge goes from 0 to −1. (0/−1) is shallow: no deeper state of its hole was found, and a hydrogen-like model with a calculated band mass of 0.51 free-electron masses binds it by roughly 0.025 eV. No positive state was found to be stable in the gap (though the crossing (+1/−1) lies only 0.03 eV inside the valence band).", "Counting from the valence-band top, the study from r²SCAN+rVV10's energies, in the same gap, has (0/−1) shallow, about 0.025 eV from the valence-band top by a hydrogen-like model.", "At a charge of −1, it has 4 Te at 2.73 Å, where Hg had 4 Te at 2.83 Å.", "In HSE06 some of the charge is in a band at a charge of 0, so that state is left out.", "These further numbers aren't settled. A state at a charge of 0 isn't counted, since some of the charge is in a band. If it is counted, then by HSE06's own states, at +1, 0 and −1, (0/−1) lies 0.24 eV inside the valence band. The energy of so spread a hole depends on the cell. At its one k-point, the perfect crystal's highest filled level lies 0.43 eV below the valence-band top, and the hole gains up to 0.08 eV by exchange with itself.", "Another form of this crystal is 1 meV per atom lower, so this one may be unstable to a distortion that this supercell can't hold.", "The remaining notes are on the crystal's structure and ground state.", "In r²SCAN+rVV10, a gap as narrow as this crystal's is often half the real one, or less."]}, "run_times": {"this_property": ["Our DFT code, r²SCAN single point, 2 runs (8 atoms): 5 s (32 k-points) and 10 s (128 k-points) on 4 vCPUs (Intel Xeon 6975P-C).", "Our DFT code, r²SCAN single point with band energies, 3 runs (8 atoms, 5×5×5 k-mesh): from 7 s (bands at 4 k-points) to 26 s (bands at 36 k-points) on 4 vCPUs, summing to 45 s.", "Our DFT code, HSE06 single point with band energies (8 atoms, 54 k-points, bands at 1 k-point): 41 s on 16 vCPUs (AMD EPYC).", "Our DFT code, r²SCAN DFPT permittivity and Born charges with their ground state (8 atoms, 32 k-points): 5.0 min on 4 vCPUs (Intel Xeon 6975P-C).", "Our DFT code, r²SCAN DFPT Γ-point phonons with their ground state (8 atoms, 32 k-points): 13 min on 4 vCPUs (Intel Xeon 6975P-C).", "pydefect, finite-size charge corrections, 11 runs: 2 to 3 s each on 4 vCPUs (AMD EPYC), summing to 28 s.", "Its runs, timed or not, include those on the perfect crystal, and the semilocal search for the defect's structures."]}}